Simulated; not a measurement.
{"formula": "Nb3TeI4Cl3", "space_group": "P3m1", "property": "orbital make-up of the electronic states", "method": {"name": "r²SCAN+rVV10, with Löwdin's projections of the states", "program": "our DFT code", "known_error": "In our tests on 61 crystals, our DFT code and VASP agreed within 0.05 eV on a centre and 1 point on a share nine times in ten, but another choice of orbitals often changes a share by 10 to 60% of itself, and typically moves a centre by 0.1 eV, or by 0.3 for an early metal's d and 0.7 for a metal's p."}, "notes": ["Our DFT code projects the states on free atoms' orbitals, made orthogonal by Löwdin's method, and our own script averages over energy, so counts and shares are approximate.", "A shell's centre is the mean energy of the middle 80% of its filled states, over all its element's atoms, and its marks are the means around their 10% and 90% points. Its count includes its share of the bonds, so a formally empty shell has one too.", "Energies are from the valence-band top, and states are counted down to −17 eV. A shell may have gaps between its marks, so its centre is a mean and needn't be a level. Weight in a distant band can pull a mark far out, and the centre too.", "The shares of the highest filled and the lowest empty state are means over any states that are degenerate with them. Those within 0.3 eV can differ, since a flatter band nearby can outweigh that state.", "The rest of the states lies in shells that aren't named, such as most elements' outer s, or in no orbital, as between the atoms. Most metals' empty p shells aren't projected on, so their neighbours' counts and shares take in part of that weight.", "These states are calculated without spin–orbit coupling, which would split I 5p and Te 5p."], "caution": "The crystal's structure or ground state is in some doubt; see the notes after the results.", "values": {"filled_shells": {"Nb 4d": {"electrons_per_atom": 4.1, "centre_eV": -2.29, "lower_mark_eV": null, "upper_mark_eV": -0.1}, "Te 5s": {"electrons_per_atom": 1.8, "centre_eV": -10.68, "lower_mark_eV": -10.8, "upper_mark_eV": -6.6}, "Te 5p": {"electrons_per_atom": 4.1, "centre_eV": -2.25, "lower_mark_eV": -4.3, "upper_mark_eV": -0.7}, "I 5p": {"electrons_per_atom": 5.2, "centre_eV": -2.58, "lower_mark_eV": -4.4, "upper_mark_eV": -0.9}, "Cl 3p": {"electrons_per_atom": 5.2, "centre_eV": -4.78, "lower_mark_eV": -5.6, "upper_mark_eV": -2.9}}, "shares_within_0.3_eV_of_the_valence_band_top_percent": {"Nb 4d": 77, "I 5p": 11, "Te 5p": 6, "Cl 3p": 3, "the rest": 3}, "shares_within_0.3_eV_of_the_conduction_band_bottom_percent": {"Nb 4d": 71, "Cl 3p": 17, "I 5p": 7, "Te 5p": 1, "the rest": 4}, "shares_of_the_highest_filled_state_percent": {"Nb 4d": 76, "I 5p": 13, "Te 5p": 5, "Cl 3p": 2, "the rest": 3}, "shares_of_the_lowest_empty_state_percent": {"Nb 4d": 72, "Cl 3p": 17, "I 5p": 6, "Te 5p": 1, "the rest": 4}}, "structure": {"cell": {"a": 7.464, "c": 6.694}, "sites": [["Nb", "3d", 0.1306, 0.8694, 0], ["Te", "1a", 0, 0, 0.3154], ["I", "1b", "1/3", "2/3", 0.764], ["I", "3d", 0.5025, 0.4975, 0.2299], ["Cl", "3d", 0.8428, 0.1572, 0.7696]], "relaxed_in": "r²SCAN+rVV10", "starting_structure": "a calculated one, made by putting other elements into a structure from the Materials Project or the Crystallography Open Database and relaxing it with the learned potential PET-OMat"}, "ground_state": {"method": "r²SCAN+rVV10", "program": "our DFT code", "energy_above_hull_meV_per_atom": 2, "magnetic_order": "none"}, "notes_on_the_results": {"notes": ["Part of Nb 4d lies far down, among the s bands, which pull its lower mark down to −7.2 eV, so that isn't given as a value.", "The remaining notes are on the crystal's structure and ground state.", "At its size, the gap in r²SCAN+rVV10 is typically 20 to 40% too narrow, by our tests, and can be under half the real one."]}, "run_times": {"this_property": ["Our DFT code, r²SCAN+rVV10 single point with density of states (11 atoms, 5×5×5 k-mesh, 9×9×9 k-mesh for the density of states): 23 s on 16 vCPUs (AMD EPYC)."]}}